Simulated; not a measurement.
{"material": "amorphous SiO₂/largely crystalline HfO₂ with an oxide layer of 75% Tb and 25% Mg", "family": "dipole layers between amorphous silica and largely crystalline hafnia", "design": {"dopant": "Tb", "codopant": "Mg", "share": 25}, "added_cations_1e14_per_cm2": {"Mg": 1.81, "Tb": 5.44}, "method": "Learned potentials made this structure. NEP89 quenched the two films, and PET-MAD relaxed them, and then, with every mass set to 25 u, melted the middle of the stack at 5000 K, held it at 3200 K for 4.5 ps, cooled it to 1400 K in 9 ps and then to 100 K, and relaxed it. r²SCAN in our DFT code at 500 eV (PAW, Γ point, dipole correction) then relaxed it for up to 12 steps, towards 0.12 eV/Å. Atoms tagged 0 stayed where the potentials put them, and those tagged 2 moved as one body. The undoped stacks' and crystalline oxides' values were calculated beforehand in our DFT code, with the same PAW files. A threshold shift is the vacuum step of a blank, which is the same stack with a layer of HfO₂, less this stack's. The learned potential is poor for open 4f shells, so it melted Y in place of Tb, and only the DFT relaxation tells the two apart. There Tb is trivalent, with its 4f electrons held in the core, so their levels are left out of the gap.", "check_against_measurements": "This method missed its check: for six elements, differences between mean shifts were 0.32 V off, where 0.25 was allowed and predicting no change gives 0.44. That supports a large change's direction, and not its size. The other quantities are unchecked. No measured shift was compared for Tb.", "limits": "There is no silicon channel, gate metal or fixed charge, and the layer was put at the interface by hand. The potentials have no explicit long-range electrostatics. PET-MAD's energies favour large dipoles more than r²SCAN's do, so it probably exaggerates differences between layers. The slab's free faces can set its gap. The melt's height is fixed by an assumed volume for each oxide, which the added thickness mostly repeats.", "note": "This is one small glass. Its step scatters from glass to glass by 0.6 to 1.2 V, depending on the layer, so only the mean of many is a prediction. A state's shares are as our DFT code divides it among the atoms, and another division would give other shares.", "caution": "Some of these results are doubtful; see the notes after them.", "zero_of_the_shifts": "The blank only adds HfO₂ to HfO₂, which should shift nothing, yet its vacuum step lies 0.26 ± 0.05 V from that of the stack with no layer, for an unknown cause. So the zero of these shifts is unsure by about that much, and those from the blank were mostly more negative than the measured ones.", "threshold_shift_of_all_cells_V": {"mean": -0.389, "standard_error": 0.071, "cells": 128, "mean_from_the_stack_with_no_layer": -0.124}, "r2SCAN": {"vacuum_step_hafnia_less_silica_eV": -1.131, "slab_gap_eV": 3.987, "highest_filled_state_shares": {"Si": 0.0, "O": 0.95, "Hf": 0.04, "Tb": 0.01, "Mg": 0.0}, "lowest_empty_state_shares": {"Si": 0.0, "O": 0.39, "Hf": 0.61, "Tb": 0.0, "Mg": 0.0}, "threshold_shift_V": -0.891, "largest_force_left_eV_per_angstrom": 0.074, "dopants": {"Mg": {"effective_coordination_number": 4.79, "oxygen_bond_angstrom": 2.067, "share_of_its_oxygens_on_Si": 0.12, "share_of_its_oxygens_on_Hf": 0.88}, "Tb": {"effective_coordination_number": 5.43, "oxygen_bond_angstrom": 2.273, "share_of_its_oxygens_on_Si": 0.33, "share_of_its_oxygens_on_Hf": 0.62}}, "Si_O_Si_bridges": 45, "oxygens_on_one_Si": 6, "O_O_bonds": 0}, "structure_from_the_learned_potentials": {"cell_angstrom": [10.5, 10.5, 29.0], "elements": "Si O Si O Si O Si Si O O O Si O Si O O O Si O O O O Si O Si O O O O Si O O O O O O Si Si Si Si Si O O O O O Si O O O O O O O O O Si O O O Si Si O O O Si O Si O O Si Si O O Hf Hf O O Hf O Hf O O O O Hf Hf O Hf O Hf O O Hf O O O O O Hf O Hf O O O O Hf O O O O Hf O O Hf O O Hf Hf O O Hf O Hf Hf O Hf O O O Hf O O O Hf O O O O O O Hf Hf O O Tb Tb Tb Mg O O Tb O O Mg O O Tb Tb O O O O", "tags": "0101000011111101111111011001100100101110100001111000001000010100110100101212211221211221122211122111212111112212111122111222121212212212221212221111111111111111111", "positions_angstrom": [[3.743, 9.258, 7.412], [1.252, 8.084, 16.205], [0.996, 9.025, 6.571], [4.896, 3.232, 11.418], [5.669, 6.847, 7.578], [3.729, 0.395, 7.626], [1.188, 6.043, 6.252], [9.689, 3.949, 6.02], [7.15, 6.608, 13.755], [0.494, 8.681, 12.438], [8.368, 10.1, 13.578], [8.704, 1.381, 9.516], [0.926, 7.494, 10.272], [1.466, 3.955, 11.014], [6.398, 7.084, 9.004], [8.499, 4.471, 12.482], [1.368, 4.524, 14.297], [4.982, 2.925, 13.044], [0.466, 4.692, 9.986], [1.618, 9.978, 10.467], [3.335, 6.276, 14.171], [0.357, 3.252, 11.966], [3.985, 4.706, 6.373], [8.614, 2.056, 12.817], [4.175, 0.158, 12.302], [5.349, 4.508, 5.447], [6.988, 3.467, 7.281], [8.688, 0.348, 10.798], [2.622, 10.408, 12.823], [10.188, 5.199, 8.686], [9.614, 4.097, 7.647], [0.137, 0.632, 12.463], [8.946, 6.193, 8.97], [3.477, 3.138, 6.611], [9.614, 6.668, 12.498], [4.702, 2.614, 8.693], [2.702, 4.927, 13.492], [8.048, 6.008, 12.562], [4.099, 2.4, 10.25], [4.295, 1.884, 7.308], [8.999, 0.516, 12.443], [2.595, 9.152, 6.263], [4.532, 5.652, 7.623], [8.241, 4.316, 5.315], [0.747, 9.041, 8.182], [2.534, 2.949, 10.296], [10.199, 7.74, 11.368], [8.836, 8.121, 10.51], [7.254, 6.251, 11.173], [8.18, 1.117, 6.276], [0.695, 7.567, 5.904], [9.844, 1.242, 8.286], [0.072, 10.287, 6.083], [0.232, 5.026, 5.434], [4.161, 0.838, 10.783], [2.716, 5.594, 5.848], [6.854, 4.629, 6.129], [5.634, 1.477, 6.496], [7.288, 1.22, 8.687], [8.855, 2.839, 10.279], [9.772, 1.103, 6.634], [9.228, 3.201, 11.846], [5.046, 8.304, 7.076], [3.22, 8.6, 8.806], [6.253, 3.477, 13.767], [7.815, 6.963, 9.841], [6.85, 6.189, 6.639], [1.686, 8.719, 9.443], [0.929, 5.877, 7.862], [10.278, 2.436, 5.836], [1.254, 10.081, 12.048], [7.044, 1.832, 7.191], [6.701, 1.34, 16.172], [3.164, 3.149, 21.672], [5.76, 1.369, 17.989], [1.916, 6.641, 23.259], [6.019, 4.896, 23.683], [6.508, 6.892, 18.08], [3.039, 10.31, 19.55], [0.769, 4.892, 23.685], [1.916, 3.144, 23.259], [4.347, 1.43, 19.938], [8.414, 3.143, 21.673], [7.053, 1.369, 19.572], [1.815, 4.826, 19.859], [9.828, 8.392, 22.155], [7.166, 3.144, 23.259], [3.989, 6.482, 17.819], [2.976, 3.132, 19.53], [0.772, 8.392, 23.679], [4.578, 8.396, 22.154], [5.693, 10.145, 21.869], [4.121, 3.167, 17.758], [5.574, 4.92, 18.172], [8.98, 5.035, 15.422], [0.771, 1.394, 23.682], [8.413, 6.647, 21.672], [9.572, 1.346, 19.996], [6.636, 9.921, 17.965], [5.196, 8.483, 17.537], [3.212, 4.897, 23.631], [8.011, 6.777, 19.631], [0.442, 6.64, 21.869], [1.462, 3.186, 18.093], [3.94, 8.42, 19.787], [1.387, 5.332, 16.654], [8.102, 10.06, 19.556], [9.558, 8.448, 19.832], [0.444, 3.144, 21.869], [3.162, 10.143, 21.671], [6.076, 5.04, 16.223], [9.829, 4.892, 22.156], [4.323, 4.868, 19.952], [7.036, 4.948, 19.659], [0.358, 1.354, 18.279], [1.427, 9.818, 18.365], [8.463, 1.397, 23.63], [1.915, 10.142, 23.256], [10.439, 8.349, 17.768], [1.793, 1.424, 19.761], [4.095, 10.391, 17.776], [9.829, 1.394, 22.155], [6.02, 1.394, 23.684], [7.164, 6.645, 23.258], [8.189, 3.157, 19.513], [3.213, 8.394, 23.629], [2.959, 6.537, 19.587], [3.212, 1.396, 23.624], [7.026, 8.448, 20.068], [8.46, 4.895, 23.627], [4.578, 4.895, 22.156], [9.282, 6.48, 17.981], [8.464, 8.394, 23.631], [8.412, 10.146, 21.674], [0.334, 4.972, 18.45], [5.692, 3.144, 21.87], [3.163, 6.644, 21.672], [6.021, 8.397, 23.682], [6.376, 8.429, 15.784], [0.44, 10.143, 21.869], [9.366, 10.29, 17.763], [4.58, 1.394, 22.153], [7.166, 10.144, 23.26], [5.692, 6.646, 21.868], [1.456, 1.214, 16.423], [5.104, 7.778, 14.058], [7.36, 3.405, 15.54], [7.662, 6.608, 16.142], [2.776, 6.827, 16.269], [3.888, 8.472, 15.959], [9.529, 3.12, 18.004], [2.266, 3.23, 16.08], [4.777, 1.323, 13.268], [1.223, 6.999, 18.774], [2.368, 9.841, 16.464], [9.548, 4.857, 20.066], [4.919, 9.268, 12.564], [0.138, 6.262, 14.985], [7.956, 10.001, 15.761], [6.75, 3.215, 17.944], [2.347, 5.022, 11.9], [9.209, 8.173, 16.037], [3.648, 3.607, 13.802]]}, "structure_after_r2SCAN": {"cell_angstrom": [10.5, 10.5, 29.0], "elements": "Si O Si O Si O Si Si O O O Si O Si O O O Si O O O O Si O Si O O O O Si O O O O O O Si Si Si Si Si O O O O O Si O O O O O O O O O Si O O O Si Si O O O Si O Si O O Si Si O O Hf Hf O O Hf O Hf O O O O Hf Hf O Hf O Hf O O Hf O O O O O Hf O Hf O O O O Hf O O O O Hf O O Hf O O Hf Hf O O Hf O Hf Hf O Hf O O O Hf O O O Hf O O O O O O Hf Hf O O Tb Tb Tb Mg O O Tb O O Mg O O Tb Tb O O O O", "tags": "0101000011111101111111011001100100101110100001111000001000010100110100101212211221211221122211122111212111112212111122111222121212212212221212221111111111111111111", "positions_angstrom": [[3.743, 9.258, 7.412], [1.465, 8.201, 15.783], [0.996, 9.025, 6.571], [4.898, 3.206, 11.297], [5.669, 6.847, 7.578], [3.729, 0.395, 7.626], [1.188, 6.043, 6.252], [9.689, 3.949, 6.02], [7.26, 6.599, 13.566], [0.552, 8.521, 12.426], [8.343, 9.895, 13.29], [8.714, 1.375, 9.483], [0.919, 7.449, 10.193], [1.488, 3.886, 10.903], [6.398, 7.084, 9.004], [8.595, 4.344, 12.497], [1.479, 4.596, 13.952], [5.056, 2.914, 12.905], [0.419, 4.647, 9.975], [1.621, 9.907, 10.49], [3.43, 6.38, 13.816], [0.44, 3.122, 11.882], [3.985, 4.706, 6.373], [8.72, 1.933, 12.785], [4.199, 0.143, 12.208], [5.349, 4.508, 5.447], [6.988, 3.467, 7.281], [8.81, 0.295, 10.692], [2.695, 10.258, 12.83], [10.188, 5.199, 8.686], [9.614, 4.097, 7.647], [0.193, 0.489, 12.494], [8.946, 6.193, 8.97], [3.477, 3.138, 6.611], [9.7, 6.515, 12.316], [4.702, 2.614, 8.693], [2.827, 5.001, 13.2], [8.142, 5.875, 12.458], [4.063, 2.366, 10.191], [4.295, 1.884, 7.308], [9.06, 0.402, 12.326], [2.595, 9.152, 6.263], [4.532, 5.652, 7.623], [8.241, 4.316, 5.315], [0.747, 9.041, 8.182], [2.494, 2.859, 10.149], [10.208, 7.68, 11.286], [8.803, 8.098, 10.518], [7.321, 6.053, 11.076], [8.18, 1.117, 6.276], [0.695, 7.567, 5.904], [9.844, 1.242, 8.286], [0.072, 10.287, 6.083], [0.232, 5.026, 5.434], [4.093, 0.813, 10.708], [2.716, 5.594, 5.848], [6.854, 4.629, 6.129], [5.634, 1.477, 6.496], [7.288, 1.22, 8.687], [8.846, 2.808, 10.27], [9.772, 1.103, 6.634], [9.308, 3.097, 11.817], [5.046, 8.304, 7.076], [3.22, 8.6, 8.806], [6.382, 3.405, 13.537], [7.807, 6.93, 9.83], [6.85, 6.189, 6.639], [1.692, 8.694, 9.427], [0.929, 5.877, 7.862], [10.278, 2.436, 5.836], [1.31, 9.946, 12.081], [7.044, 1.832, 7.191], [6.897, 1.431, 15.824], [3.443, 3.244, 21.227], [5.96, 1.456, 17.619], [2.194, 6.736, 22.814], [6.298, 4.991, 23.237], [6.701, 6.985, 17.74], [3.266, 10.414, 19.109], [1.048, 4.987, 23.24], [2.195, 3.239, 22.814], [4.589, 1.524, 19.5], [8.693, 3.238, 21.228], [7.295, 1.457, 19.181], [2.059, 4.94, 19.42], [10.106, 8.486, 21.709], [7.445, 3.239, 22.814], [4.214, 6.534, 17.401], [3.185, 3.229, 19.105], [1.05, 8.487, 23.234], [4.857, 8.491, 21.709], [5.972, 10.24, 21.424], [4.301, 3.263, 17.341], [5.799, 5.004, 17.786], [9.234, 5.175, 15.068], [1.05, 1.489, 23.236], [8.692, 6.742, 21.227], [9.824, 1.459, 19.568], [6.829, 10.004, 17.606], [5.378, 8.566, 17.198], [3.491, 4.992, 23.186], [8.239, 6.87, 19.226], [0.72, 6.735, 21.424], [1.622, 3.282, 17.714], [4.202, 8.518, 19.291], [1.616, 5.445, 16.264], [8.332, 10.16, 19.154], [9.81, 8.551, 19.415], [0.722, 3.239, 21.423], [3.441, 10.238, 21.226], [6.325, 5.109, 15.858], [10.107, 4.987, 21.71], [4.562, 4.956, 19.537], [7.29, 5.032, 19.248], [0.57, 1.444, 17.853], [1.651, 9.911, 17.945], [8.742, 1.492, 23.185], [2.193, 10.237, 22.811], [10.669, 8.465, 17.372], [2.035, 1.513, 19.322], [4.298, 10.512, 17.341], [10.107, 1.489, 21.71], [6.299, 1.489, 23.239], [7.443, 6.74, 22.812], [8.43, 3.237, 19.077], [3.492, 8.489, 23.184], [3.202, 6.623, 19.16], [3.491, 1.491, 23.179], [7.28, 8.546, 19.684], [8.739, 4.99, 23.182], [4.857, 4.99, 21.71], [9.515, 6.585, 17.597], [8.742, 8.49, 23.186], [8.691, 10.24, 21.228], [0.57, 5.1, 18.019], [5.971, 3.239, 21.425], [3.442, 6.739, 21.227], [6.3, 8.492, 23.236], [6.56, 8.501, 15.467], [0.718, 10.238, 21.424], [9.575, 10.391, 17.37], [4.859, 1.489, 21.708], [7.445, 10.239, 22.815], [5.971, 6.741, 21.422], [1.635, 1.296, 16.013], [5.281, 7.801, 13.777], [7.655, 3.474, 15.242], [7.892, 6.707, 15.828], [2.959, 6.921, 15.916], [4.082, 8.538, 15.611], [9.683, 3.158, 17.496], [2.45, 3.314, 15.689], [4.716, 1.34, 13.184], [1.477, 7.114, 18.345], [2.582, 9.947, 16.013], [9.807, 4.909, 19.624], [5.051, 9.311, 12.308], [0.358, 6.465, 14.584], [8.1, 10.081, 15.484], [6.939, 3.291, 17.574], [2.466, 4.987, 11.614], [9.441, 8.28, 15.676], [3.788, 3.723, 13.629]]}, "notes_on_the_results": {"known_limit": "Where our DFT code holds a lanthanide's 4f shell in the core, it uses pslibrary's PAW files with an added f projector. That projector was set by agreement with VASP, so a repeat in VASP isn't wholly independent. "}, "run_times": ["melt and quench of 2 cells with the learned potential PET-MAD, 64 runs (163 atoms): 2,876 to 5,284 s each on 4 vCPUs (AMD EPYC, Intel Xeon).", "r²SCAN relaxation in our DFT code, 128 runs (163 atoms): 132 to 1,214 s each on 16 vCPUs (AMD EPYC, Intel Xeon).", "HSE06 single point in our DFT code, 4 runs (163 atoms): 536 to 1,090 s each on 16 vCPUs (AMD EPYC, Intel Xeon)."]}